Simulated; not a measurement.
{"formula": "C9H12ClN3O3Zn", "space_group": "P-1", "property": "orbital make-up of the electronic states", "method": {"name": "r²SCAN+rVV10, with Löwdin's projections of the states", "program": "our DFT code", "known_error": "In our tests on 61 crystals, our DFT code and VASP agreed within 0.05 eV on a centre and 1 point on a share nine times in ten, but another choice of orbitals often changes a share by 10 to 60% of itself, and typically moves a centre by 0.1 eV, or by 0.3 for an early metal's d and 0.7 for a metal's p."}, "notes": ["Our DFT code projects the states on free atoms' orbitals, made orthogonal by Löwdin's method, and our own script averages over energy, so counts and shares are approximate.", "A shell's centre is the mean energy of the middle 80% of its filled states, over all its element's atoms, and its marks are the means around their 10% and 90% points. Its count includes its share of the bonds, so a formally empty shell has one too.", "In our tests against measurement (in arXiv:1505.05245 and arXiv:2007.11150), r²SCAN put the d states of Zn and Cd 1.6 to 3.2 eV too high.", "Energies are from the valence-band top, and states are counted down to −12 eV, or −17 for Zn 3d. A shell may have gaps between its marks, so its centre is a mean and needn't be a level. Weight in a distant band can pull a mark far out, and the centre too.", "The shares of the highest filled and the lowest empty state are means over any states that are degenerate with them. Those within 0.3 eV can differ, since a flatter band nearby can outweigh that state.", "The rest of the states lies in shells that aren't named, such as most elements' outer s, or in no orbital, as between the atoms. Most metals' empty p shells aren't projected on, so their neighbours' counts and shares take in part of that weight.", "The remaining notes are on the crystal's structure and ground state.", "In a crystal of molecules, the gap in r²SCAN+rVV10 was typically 35 to 45% narrower than by G₀W₀ in our tests."], "caution": "Some of these results are doubtful; see the notes after them.", "values": {"filled_shells": {"N 2p": {"electrons_per_atom": 3.6, "centre_eV": -5.99, "lower_mark_eV": -10.5, "upper_mark_eV": -1.3}, "H 1s": {"electrons_per_atom": 0.6, "centre_eV": -6.26, "lower_mark_eV": -10.1, "upper_mark_eV": -3.0}, "Zn 3d": {"electrons_per_atom": 10.0, "centre_eV": -5.39, "lower_mark_eV": -6.5, "upper_mark_eV": -3.5}, "C 2p": {"electrons_per_atom": 2.6, "centre_eV": -5.29, "lower_mark_eV": -9.4, "upper_mark_eV": -1.3}, "O 2p": {"electrons_per_atom": 4.7, "centre_eV": -4.43, "lower_mark_eV": -8.3, "upper_mark_eV": -1.5}, "Cl 3p": {"electrons_per_atom": 5.7, "centre_eV": -2.21, "lower_mark_eV": -4.3, "upper_mark_eV": -1.7}}, "shares_within_0.3_eV_of_the_valence_band_top_percent": {"C 2p": 54, "N 2p": 22, "O 2p": 19, "Cl 3p": 2, "Zn 3d": 1, "the rest": 2}, "shares_within_0.3_eV_of_the_conduction_band_bottom_percent": {"C 2p": 62, "N 2p": 29, "O 2p": 4, "the rest": 5}, "shares_of_the_highest_filled_state_percent": {"C 2p": 50, "N 2p": 29, "O 2p": 13, "Cl 3p": 5, "Zn 3d": 2, "the rest": 2}, "shares_of_the_lowest_empty_state_percent": {"C 2p": 61, "N 2p": 29, "O 2p": 5, "the rest": 5}}, "structure": {"cell": {"a": 6.765, "b": 8.067, "c": 11.442, "alpha": 72.9, "beta": 79.5, "gamma": 77.1}, "sites": [["N", "2i", 0.0118, 0.1527, 0.3028], ["N", "2i", 0.0643, 0.0806, 0.1177], ["N", "2i", 0.0947, 0.164, 0.3994], ["H", "2i", 0.0889, 0.8983, 0.8861], ["H", "2i", 0.139, 0.7919, 0.7077], ["H", "2i", 0.1623, 0.0254, 0.0544], ["H", "2i", 0.1857, 0.715, 0.5336], ["H", "2i", 0.1768, 0.5118, 0.2001], ["H", "2i", 0.1789, 0.3937, 0.8555], ["H", "2i", 0.2604, 0.5899, 0.3748], ["H", "2i", 0.4077, 0.7337, 0.1179], ["H", "2i", 0.3723, 0.6333, 1.006], ["H", "2i", 0.4413, 0.218, 0.7382], ["H", "2i", 0.4416, 0.9521, 0.8854], ["H", "2i", 0.4005, 0.2833, 1.0094], ["Zn", "2i", 0.4071, 0.1015, 0.3773], ["C", "2i", 0.0247, 0.7631, 0.5205], ["C", "2i", 0.0398, 0.2655, 0.5835], ["C", "2i", 0.0607, 0.5906, 0.2498], ["C", "2i", 0.1075, 0.6353, 0.3478], ["C", "2i", 0.1379, 0.3559, 0.781], ["C", "2i", 0.1413, 0.0861, 0.2152], ["C", "2i", 0.2412, 0.2063, 0.6179], ["C", "2i", 0.2861, 0.257, 0.7158], ["C", "2i", 0.4351, 0.7382, 0.0202], ["O", "2i", 0.3285, 0.0346, 0.2279], ["O", "2i", 0.3388, 0.9063, 0.9512], ["O", "2i", 0.3836, 0.1065, 0.5591], ["Cl", "2i", 0.4425, 0.6672, 0.7319]], "relaxed_in": "r²SCAN+rVV10", "starting_structure": "a measured one from the Crystallography Open Database"}, "ground_state": {"method": "r²SCAN+rVV10", "program": "our DFT code", "energy_above_hull_meV_per_atom": 196, "magnetic_order": "none"}, "notes_on_the_results": {"notes": ["What a shell has below the lowest energy that is counted, as in the 2s bands of N, O and F, is left out, so its count can be short. That limit may run through a band here, so the marks and centres of N 2p and H 1s may depend on it.", "The remaining notes are on the crystal's structure and ground state.", "Its volume ends 9% smaller than in the measured structure from which it began. The calculation leaves out thermal and zero-point expansion."]}, "run_times": {"this_property": ["Our DFT code, r²SCAN+rVV10 single point with density of states (58 atoms, 48 k-points, 360-point k-mesh for the density of states): 1.9 min on 16 vCPUs (AMD EPYC)."]}}